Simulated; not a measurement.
{"formula": "Sc2Fe17C2", "space_group": "C2/m", "property": "Bader charges", "method": {"name": "r²SCAN, with Bader's analysis of the density", "program": "our DFT code", "known_error": "In our tests on over 100 crystals, our DFT code's and VASP's mean charges of an element differed by 0.01 e in the median, and by about 0.3 e at most, in perchlorates, where our DFT code's match a calculation with all the electrons."}, "notes": ["Sites are numbered by element in the order of the structure's list, and are given only where an element's atoms differ by 0.05 e or more.", "A Bader charge is not an oxidation state: in a salt it's usually smaller, and in an alloy it also counts how the atoms share the space.", "Our own script averages the atoms' charges, and gives any maximum of the density on a bond between two like atoms of a non-metal or metalloid to those atoms.", "Electrons between the atoms, as in an electride, count as an atom's unless the density has a maximum there.", "The remaining notes are on the crystal's structure and ground state.", "r²SCAN puts the magnetic metals Cr, Fe and Co too low in energy beside many of their compounds, so one that has been made can seem unstable, most of all where that element is among its competing phases.", "r²SCAN can give a metal moments that are too large, or that the real one lacks, and can choose the wrong order."], "values": {"mean_charges_e": {"Sc": 1.67, "Fe": -0.03, "C": -1.45}, "charges_of_unlike_sites_e": {"Fe1": -0.08, "Fe2": -0.17, "Fe3": -0.17, "Fe4": 0.07, "Fe5": -0.19, "Fe6": 0.06, "Fe7": 0.08}, "mean_basin_volumes_Å3": {"Sc": 11.1, "Fe": 12.8, "C": 10.9}}, "structure": {"cell": {"a": 9.651, "b": 8.445, "c": 6.478, "beta": 98.93}, "sites": [["Sc", "4i", 0.3344, 0, 0.1603], ["Fe", "2a", 0, 0, 0], ["Fe", "4f", 0.25, 0.25, 0.5], ["Fe", "4h", 0, 0.3004, 0.5], ["Fe", "4i", 0.0975, 0, 0.4033], ["Fe", "4i", 0.3471, 0, 0.6486], ["Fe", "8j", 0.0967, 0.249, 0.1558], ["Fe", "8j", 0.1401, 0.1444, 0.7799], ["C", "4e", 0.25, 0.25, 0]], "relaxed_in": "r²SCAN", "starting_structure": "a guess, made by putting other elements into a known structure and scaling its cell"}, "ground_state": {"method": "r²SCAN", "program": "our DFT code", "energy_above_hull_meV_per_atom": 90, "magnetic_order": "ferromagnetic"}, "run_times": {"this_property": ["Our DFT code, r²SCAN single point with Bader charges (21 atoms, 336 k-points, spin-polarised): 76 s on 16 vCPUs (AMD EPYC)."]}}